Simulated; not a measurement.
{"formula": "Pb5(PO4)3Cl", "space_group": "P6_3/m", "property": "relaxed structure and ground state", "method": {"name": "r²SCAN", "program": "dft", "spin_orbit_shift_from": {"band gap": "r²SCAN+SOC", "formation energy": "r²SCAN+SOC"}, "in_general": "The crystal is relaxed with density functional theory in a plane-wave PAW code, using r²SCAN, a meta-GGA functional, with spin. DFT starts from a learned potential's guess (PET-MAD or PET-OMat) where that lies near the starting structure, and from the starting structure too where the guess goes far. A few collinear magnetic orders are tried wherever a moment survives, and the relaxation keeps the starting symmetry unless such an order lowers it. All this is at 0 K, for perfectly ordered crystals, without zero-point energy, spin–orbit coupling, a Hubbard U or long-range dispersion forces.", "caveats": ["The edges weren't searched for, so the gap with spin–orbit coupling may be narrower."]}, "structure": {"cell": {"a": 10.041, "c": 7.312}, "sites": [["Pb", "4f", "1/3", "2/3", 0.0053], ["Pb", "6h", 0.257, 0.0108, 0.25], ["P", "6h", 0.4108, 0.3778, 0.25], ["O", "6h", 0.1417, 0.6549, 0.25], ["O", "6h", 0.5279, 0.1186, 0.25], ["O", "12i", 0.0889, 0.3612, 0.5798], ["Cl", "2b", 0, 0, 0]], "relaxed_in": "r²SCAN", "starting_structure": "a measured one from the Crystallography Open Database", "before_relaxation": {"space_group": "P6_3/m", "cell": {"a": 10.002, "c": 7.341}, "sites": [["Pb", "4f", "1/3", "2/3", 0.0048], ["Pb", "6h", 0.2547, 0.006, 0.25], ["P", "6h", 0.4104, 0.3785, 0.25], ["O", "6h", 0.1437, 0.6554, 0.25], ["O", "6h", 0.5248, 0.1154, 0.25], ["O", "12i", 0.0866, 0.3616, 0.5802], ["Cl", "2b", 0, 0, 0]]}}, "values": {"volume_Å3_per_atom": 15.2, "density_g_per_cm3": 7.06, "formation_energy_eV_per_atom": -2.044, "cohesive_energy_eV_per_atom": 4.88, "band_gap_eV": 3.83, "least_direct_gap_eV": 4.05, "formation_energy_with_spin_orbit_eV_per_atom": -1.959, "band_gap_with_spin_orbit_eV": 3.41, "magnetic_order": "none"}, "measured": ["Measured at an unlisted temperature: a = 10.002 Å and c = 7.341 Å (Mills et al., American Mineralogist 97, 415, 2012; COD 9016900). The relaxed volume is 0.4% larger. In the measured cell, the relaxed fractional coordinates put every atom within 0.05 Å of its measured place."], "notes_on_the_results": {"notes": ["Relaxed Pb₅(PO₄)₃Cl: space group P6_3/m, 42 atoms in the primitive cell, 15.20 Å³ per atom, 7.06 g/cm³", "Neighbours: Pb1 has 9 O (3 at 2.59, 3 at 2.66 and 3 at 2.88 Å). Pb2 has 5 O (1 at 2.37, 2 at 2.61 and 2 at 2.64 Å) and 2 Cl at 3.12 Å [1 more O at 3.16 Å]. P has 4 O (1 at 1.53, 2 at 1.55 and 1 at 1.56 Å). O1 has 1 P at 1.53 Å and 2 Pb at 2.59 Å. O2 has 1 P at 1.56 Å and 3 Pb (1 at 2.37 and 2 at 2.66 Å). O3 has 1 P at 1.55 Å and 3 Pb (1 at 2.61, 1 at 2.64 and 1 at 2.88 Å). Cl has 6 Pb at 3.12 Å. The shortest Pb–P distance is 3.21 Å and Pb–Pb 3.58 Å.", "Formation energy: −2.044 eV per atom, from fcc Pb (space group Fm-3m), black P (space group Cmce; measured enthalpies usually start from red P or else from white P, which lies higher), O₂ molecules and Cl₂ molecules.", "Magnetism: no moments survive from a start with parallel spins.", "Band gap (r²SCAN): 3.83 eV, indirect, from a point near k = (0, 0, 0.39) to Γ. The least direct gap is 4.05 eV, at a point near k = (0, 0, 0.11). Here k is in the reciprocal axes of the conventional cell.", "Band gap in r²SCAN, with spin–orbit coupling: 3.41 eV, against 3.83 eV without it. The edges weren't searched for, so the gap with it may be narrower. With it the least direct gap is 3.63 eV.", "In r²SCAN the coupling raises the formation energy by 0.085 eV per atom, to −1.959."]}, "run_times": {"this_calculation": ["The learned potential PET-MAD, first guess at the structure, which DFT may not use (42 atoms): 20 s on 4 vCPUs (AMD EPYC).", "r²SCAN single point (42 atoms, 36 k-points, spin-polarised): 25 s on 16 vCPUs (AMD EPYC).", "r²SCAN single point (42 atoms, 12 k-points): 10 s on 4 vCPUs (AMD EPYC).", "r²SCAN relaxation, 2 runs (42 atoms): 14 s (80 k-points, 2 steps) and 24 s (36 k-points, 6 steps) on 16 vCPUs.", "r²SCAN single point with band energies, 2 runs (42 atoms, 36 k-points): 11 s (bands at 15 k-points) and 21 s (bands at 29 k-points) on 16 vCPUs.", "r²SCAN+SOC single point with band energies (42 atoms, 12 k-points, bands at 12 k-points): 36 s on 16 vCPUs (Intel Xeon).", "Together these used 37 vCPU-minutes."]}}